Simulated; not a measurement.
{"formula": "C3H14Cl5N", "space_group": "Cc", "property": "relaxed structure and formation energy", "method": {"name": "r²SCAN+rVV10", "program": "dft", "known_error": "On molecular and organic crystals with hydrogen in our tests, none with a Hubbard U, it put 14 formation energies 0.1 eV per atom below their measured enthalpies, and made volumes 5% too small, on average. Its competing phases and elements may have used any of our builds. Put on one zero, their energies agreed within 0.13 meV per atom in nine of ten, but about one magnetic run in fifty ended in another state."}, "notes": ["A learned potential took the relaxation's first steps, and DFT finished it. No distortion of lower symmetry was looked for, except any that an order of spins or orbitals brings, so the crystal may be unstable against one.", "The hull is built from a list of measured and predicted phases of these elements, in the same method. Most of those were relaxed by a learned potential and then loosely by DFT, which in a few left the potential's cell as it was.", "The formation energy leaves out zero-point energy, which matters with so much hydrogen, and in our tests those of compounds rich in N–H bonds lay 0.06 to 0.19 eV per atom below their measured enthalpies.", "The cohesive energy is relative to free atoms, and not to free molecules.", "An organic compound can lie far above the hull and still keep, since its bonds change only over high barriers.", "The groups are judged by their atoms' distances, and leave out bonds to metals.", "A label such as C1 counts that element's sites, in the structure's order.", "The formation energy is relative to graphite, H₂ molecules, N₂ molecules and Cl₂ molecules.", "Our list of phases has no other structure of this formula, so none was compared.", "In a crystal of molecules, the gap in r²SCAN+rVV10 was typically 35 to 45% narrower than by G₀W₀ in our tests."], "structure": {"cell": {"a": 7.201, "b": 13.183, "c": 12.088, "beta": 106.04}, "sites": [["C", "4a", 0, 0.0715, 0], ["C", "4a", 0.1955, 0.2245, -0.0009], ["C", "4a", 0.2422, 0.1255, 0.1767], ["H", "4a", -0.0011, 0.2035, 0.0905], ["H", "4a", 0.108, 0.0239, 0.9779], ["H", "4a", 0.086, 0.2525, 0.9243], ["H", "4a", 0.1154, 0.2843, 0.3614], ["H", "4a", 0.1656, 0.0843, 0.2284], ["H", "4a", 0.1934, 0.4894, 0.7388], ["H", "4a", 0.2549, 0.1323, 0.7138], ["H", "4a", 0.2671, 0.2871, 0.0525], ["H", "4a", 0.3008, 0.1784, 0.9726], ["H", "4a", 0.3139, 0.192, 0.2223], ["H", "4a", 0.3474, 0.0766, 0.1537], ["H", "4a", 0.3984, 0.4002, 0.4222], ["H", "4a", 0.4244, 0.4702, 0.5518], ["H", "4a", 0.502, 0.0634, 0.5456], ["N", "4a", 0.1007, 0.1594, 0.0683], ["Cl", "4a", 0.0385, 0.3665, 0.2087], ["Cl", "4a", 0.0729, 0.1279, 0.7177], ["Cl", "4a", 0.1668, 0.2306, 0.4573], ["Cl", "4a", 0.2754, 0.3998, 0.7529], ["Cl", "4a", 0.4905, 0.011, 0.4515]], "relaxed_in": "r²SCAN+rVV10", "before_relaxation": {"source": "a calculated one from the Materials Project", "space_group": "Cc", "cell": {"a": 7.6, "b": 13.88, "c": 12.756, "beta": 106.72}, "sites": [["C", "4a", 0, 0.0808, 0], ["C", "4a", 0.2015, 0.2202, 0.0007], ["C", "4a", 0.2399, 0.1263, 0.1698], ["H", "4a", 0.0173, 0.2079, 0.0894], ["H", "4a", 0.0972, 0.0311, 0.9791], ["H", "4a", 0.0977, 0.2486, 0.9295], ["H", "4a", 0.1127, 0.2785, 0.3539], ["H", "4a", 0.1646, 0.088, 0.2185], ["H", "4a", 0.2003, 0.4925, 0.7357], ["H", "4a", 0.2413, 0.1391, 0.7024], ["H", "4a", 0.2752, 0.2791, 0.0519], ["H", "4a", 0.2983, 0.1734, 0.9754], ["H", "4a", 0.3133, 0.1884, 0.214], ["H", "4a", 0.3367, 0.0766, 0.149], ["H", "4a", 0.4067, 0.3897, 0.4251], ["H", "4a", 0.4234, 0.457, 0.5481], ["H", "4a", 0.4896, 0.0614, 0.53], ["N", "4a", 0.1067, 0.1615, 0.0664], ["Cl", "4a", 0.0277, 0.3606, 0.1965], ["Cl", "4a", 0.0735, 0.1321, 0.7132], ["Cl", "4a", 0.1577, 0.2326, 0.4484], ["Cl", "4a", 0.2745, 0.4067, 0.7511], ["Cl", "4a", 0.4829, 0.0114, 0.4418]]}}, "values": {"formation_energy_eV_per_atom": -0.441, "energy_above_hull_meV_per_atom": 50, "cohesive_energy_eV_per_atom": 3.36, "band_gap_eV": 6.35, "gap_is_direct": false, "least_direct_gap_eV": 6.38, "density_g_per_cm3": 1.45, "volume_Å3_per_atom": 11.99, "magnetic_order": "none", "covalent_groups_of_non_metals_per_formula_unit": {"C3H10N": 1, "ClH": 4}, "dimensions_of_bonding": 0, "is_polar": true, "nearest_neighbours_Å": {"H–N": 1.03, "C–H": 1.09, "H–Cl": 1.31}, "neighbours": {"C1, C2 and C3": "3 H at 1.09 Å and 1 N at 1.49 Å", "H1": "1 N at 1.03 Å, facing 1 Cl at 2.55 Å (N–H···Cl 130°)", "H2, H3, H5, H8, H9, H10, H11, H12 and H13": "1 C at 1.09 Å", "H4, H6, H7 and H14": "1 Cl at 1.31 to 1.33 Å, facing 1 Cl at 2.06 to 2.18 Å (Cl–H···Cl 173 to 179°)", "N": "1 H at 1.03 Å and 3 C at 1.49 Å", "Cl1": "4 H at 2.06 to 2.18 Å", "Cl2, Cl3, Cl4 and Cl5": "1 H at 1.31 to 1.33 Å"}, "lowest_mixture_of_other_formulas": [{"formula": "NH4(HCl)3Cl", "space_group": "R3c", "share_of_atoms": 0.522, "formation_energy_eV_per_atom": -0.674, "structure_is_by_analogy": true}, {"formula": "CH4", "space_group": "I-43m", "share_of_atoms": 0.326, "formation_energy_eV_per_atom": -0.258, "structure_is_from": "the Materials Project"}, {"formula": "HCl", "space_group": "Cmc2_1", "share_of_atoms": 0.087, "formation_energy_eV_per_atom": -0.632, "structure_is_from": "the Materials Project"}, {"formula": "C", "share_of_atoms": 0.065}], "energy_above_that_mixture_meV_per_atom": 50}, "notes_on_the_results": {"notes": ["The strongest bonds, judged by their lengths, form separate C₃H₁₀N and HCl groups and single Cl atoms, and the shortest contact between those is H–Cl at 2.06 Å. Between atoms other than H it is N–Cl at 3.31 Å.", "The relaxed crystal is itself among the listed phases, one from the Materials Project, and the Materials Project or the COD lists a sample in its space group.", "No moments survive from a start with parallel spins.", "The band gap is indirect, from the zone-boundary point k = (0, 0, 0.5) to Γ. At their nearest, the two edges' k-points lie 0.27 Å⁻¹ apart. The least direct gap lies at Γ. Here k is in the reciprocal axes of the conventional cell."]}, "run_times": {"relaxation_and_ground_state": ["The learned potential PET-MAD, first guess at the structure, which DFT may not use (46 atoms): 26 s on 4 vCPUs (AMD EPYC).", "r²SCAN+rVV10 single point (46 atoms, 18 k-points, spin-polarised): 17 s on 16 vCPUs (AMD EPYC).", "r²SCAN+rVV10 relaxation, 2 runs (46 atoms): 18 s (75 k-points, 2 steps) and 27 s (18 k-points, 9 steps) on 16 vCPUs (AMD EPYC).", "r²SCAN+rVV10 single point with band energies, 2 runs (46 atoms, 24 k-points): 15 s (bands at 10 k-points) and 22 s (bands at 35 k-points) on 16 vCPUs (AMD EPYC).", "Together these used 28 vCPU-minutes."]}}